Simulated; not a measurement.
{"formula": "K2NaUTe4", "space_group": "P2/m", "property": "band gap", "method": {"name": "HSE06, without phonons or spin–orbit coupling", "program": "dft", "known_error": "We have no test on such magnets, and in our tests on four magnetic dioxides of actinides HSE06 missed the measured gap by 0.3 eV on average."}, "notes": ["Whether the gap is direct is judged in the zone of the magnetic cell, which is twice as large as the crystal's primitive cell and folds its bands.", "Spin–orbit coupling, which is left out, splits a partly filled f shell, and may change this gap markedly.", "The remaining notes are on the crystal's structure and ground state.", "A partly filled 5f shell has several states in r²SCAN, and a calculation can end in one that is up to 0.1 eV per atom above the lowest, with another gap and another ranking of the magnetic orders.", "The ground state's moments on uranium are the spins alone, without the orbital moments that spin–orbit coupling brings. The real moments on uranium, and their order, may be quite different, or they may vanish.", "r²SCAN+rVV10 can choose the wrong magnetic order, or give one to a crystal that really has none."], "structure": {"cell": {"a": 7.835, "b": 4.571, "c": 8.368, "beta": 107.71}, "sites": [["K", "1a", 0, 0, 0], ["K", "1e", 0.5, 0.5, 0], ["Na", "1f", 0, 0.5, 0.5], ["U", "1g", 0.5, 0, 0.5], ["Te", "2m", 0.2615, 0, 0.7098], ["Te", "2n", 0.2791, 0.5, 0.2932]], "relaxed_in": "r²SCAN+rVV10", "starting_structure": "a calculated one from the Alexandria database"}, "values": {"band_gap_eV": 1.03, "gap_type": "indirect, but nearly direct", "least_direct_gap_eV": 1.06, "band_gap_with_spin_orbit_eV": null}, "ground_state": {"method": "r²SCAN+rVV10", "program": "dft", "energy_above_hull_meV_per_atom": 54, "band_gap_eV": 0.45, "band_gap_with_spin_orbit_eV": 0.39, "magnetic_order": "antiferromagnetic"}, "notes_on_the_results": {"notes": ["HSE06 with spin–orbit coupling isn't set up here for magnets. The change that the coupling makes in r²SCAN+rVV10 would leave a gap of 0.97 eV, but what it does to this partly filled shell there needn't hold in HSE06."]}, "run_times": {"this_property": ["HSE06 single point with band energies, 2 runs (16 atoms, 20 k-points, bands at 11 k-points, spin-polarised): 10 to 17 min each on 32 vCPUs.", "PBEsol+U single point, 2 runs (16 atoms, 6 k-points, spin-polarised): 30 s to 3.1 min each on 4 vCPUs (Intel Xeon).", "PBEsol+U search for the lowest filling of the orbitals (16 atoms, 6 k-points, spin-polarised, light settings): 1.9 min on 4 vCPUs (AMD EPYC).", "Together these used 15 vCPU-hours."]}}